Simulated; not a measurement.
{"formula": "Sc5P2", "space_group": "P-1", "property": "relaxed structure and formation energy", "method": {"name": "r²SCAN", "program": "dft", "known_error": "On compounds other than oxides and halides in our tests, it missed measured formation enthalpies by 0.06 eV per atom and volumes by 1.6% on average. Its competing phases and elements may have used any of our builds. Put on one zero, their energies agreed within 0.13 meV per atom in nine of ten, but about one magnetic run in fifty ended in another state."}, "notes": ["A learned potential took the relaxation's first steps, and DFT finished it. No distortion of lower symmetry was looked for, except any that an order of spins or orbitals brings, so the crystal may be unstable against one.", "The hull is built from a list of measured and predicted phases of these elements, in the same method. Most of those were relaxed by a learned potential and then loosely by DFT, which in a few left the potential's cell as it was.", "In our tests the cohesive energies of 22 transition metals missed by 0.4 eV per atom on average, and a compound carries its elements' errors in proportion.", "The states at the Fermi level are averaged over about 0.1 eV.", "A label such as Sc1 counts that element's sites, in the structure's order.", "The formation energy is relative to hcp Sc (ferromagnetic in r²SCAN, unlike the real metal; the moments lower that metal by about 40 meV per Sc atom) and black P (measured enthalpies usually start from red P or else from white P, which lies higher)."], "caution": "Some of these results are doubtful; see the notes after them.", "structure": {"cell": {"a": 5.873, "b": 6.8, "c": 7.624, "alpha": 83.08, "beta": 70.83, "gamma": 89.85}, "sites": [["Sc", "2i", 0.0054, 0.4414, 0.2986], ["Sc", "2i", 0.1803, 0.1761, 0.9509], ["Sc", "2i", 0.1822, 0.9005, 0.3255], ["Sc", "2i", 0.3714, 0.6994, 0.9434], ["Sc", "2i", 0.3922, 0.2503, 0.4933], ["P", "2i", 0.1999, 0.9099, 0.6984], ["P", "2i", 0.4533, 0.586, 0.2658]], "relaxed_in": "r²SCAN", "before_relaxation": {"source": "a calculated one from the Alexandria database", "space_group": "C2/c", "cell": {"a": 14.185, "b": 5.701, "c": 6.963, "beta": 97.12}, "sites": [["Sc", "4e", 0, 0.1183, 0.25], ["Sc", "8f", 0.0899, 0.3854, 0.9214], ["Sc", "8f", 0.2271, 0.0763, 0.3245], ["P", "8f", 0.1063, 0.1838, 0.5841]]}}, "values": {"formation_energy_eV_per_atom": -0.995, "energy_above_hull_meV_per_atom": 25, "cohesive_energy_eV_per_atom": 4.84, "band_gap_eV": 0.0, "states_at_fermi_level_per_eV_per_atom": 0.72, "unenhanced_sommerfeld_coefficient_mJ_per_K2_per_mol_of_atoms": 1.71, "density_g_per_cm3": 3.34, "volume_Å3_per_atom": 20.38, "magnetic_order": "antiferromagnetic", "kind_of_order_is_decided_in_this_method": true, "net_moment_μB_per_formula_unit": 0.0, "dimensions_of_bonding": 3, "is_polar": false, "nearest_neighbours_Å": {"Sc–P": 2.63}, "neighbours": {"Sc1": "4 P (2 at 2.67 to 2.73 and 2 at 3.46 to 3.51 Å, the nearest two 137° apart) and 11 Sc at 3.18 to 3.70 Å", "Sc2": "3 P (1 at 2.65, 1 at 2.77 and 1 at 2.86 Å) and 9 Sc at 3.05 to 3.53 Å", "Sc3": "3 P (1 at 2.63, 1 at 2.66 and 1 at 2.89 Å) and 12 Sc at 3.22 to 3.82 Å", "Sc4": "3 P (1 at 2.65, 1 at 2.67 and 1 at 2.68 Å) and 11 Sc at 3.13 to 3.72 Å", "Sc5": "4 P at 2.64 to 2.67 Å and 10 Sc at 3.13 to 3.65 Å", "P1": "8 Sc at 2.63 to 2.89 Å", "P2": "9 Sc (7 at 2.64 to 2.73 and 2 at 3.46 to 3.51 Å)"}, "lowest_mixture_of_other_formulas": [{"formula": "Sc3P", "space_group": "Pnma", "share_of_atoms": 0.762, "formation_energy_eV_per_atom": -0.893, "structure_is_from": "the Materials Project"}, {"formula": "Sc3P2", "space_group": "Pnma", "share_of_atoms": 0.238, "formation_energy_eV_per_atom": -1.425, "structure_is_from": "the Materials Project"}], "energy_above_that_mixture_meV_per_atom": 25}, "notes_on_the_results": {"notes": ["The crystal's relaxation began in space group C2/c with 14 atoms in the primitive cell, and didn't keep that symmetry.", "Through its 3 to 4 P, each Sc shares a face with 0 to 1 Sc, edges with 2 to 6 Sc, and corners with 15 to 18 Sc (Sc–P–Sc 67 to 149°).", "Another structure of this formula, one from Alexandria in space group C2/c, lies 2 meV per atom above the crystal, which counts as a tie, and has nearly the same volume.", "DFT often gives a metal weak moments that the real one lacks, so this one's may not be real."]}, "run_times": {"relaxation_and_ground_state": ["The learned potential PET-MAD, first guess at the structure, which DFT may not use (14 atoms): 16 s on 4 vCPUs (AMD EPYC).", "r²SCAN single point (14 atoms, 36 k-points, spin-polarised): 26 s on 4 vCPUs (AMD EPYC).", "r²SCAN single point, 16 runs: from 9 s (14 atoms, 162 k-points, light settings) to 2.1 min (28 atoms, 192 k-points, spin-polarised) on 16 vCPUs (AMD EPYC), summing to 14 min.", "r²SCAN relaxation, 2 runs (spin-polarised): 36 s (14 atoms, 162 k-points, 5 steps) and 3.6 min (28 atoms, 80 k-points, 10 steps) on 16 vCPUs (AMD EPYC).", "r²SCAN single point with band energies (28 atoms, 192 k-points, bands at 244 k-points, spin-polarised): 5.1 min on 16 vCPUs (AMD EPYC).", "Together these used 6.2 vCPU-hours."]}}